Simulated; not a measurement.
{"formula": "LaMgNiZn2", "space_group": "Imm2", "property": "plasma frequency and Fermi velocity", "method": {"name": "r²SCAN", "program": "The DFT code and BoltzTraP2 26.3.1", "known_error": "In our tests on 28 metals, its plasma frequencies missed the measured ones by 13% in the median and were mostly too high, most of all in the magnets Fe and FeSn, at 1.7 and 2.6 times the measured."}, "notes": ["BoltzTraP2 interpolated the bands from 941 irreducible k-points. The sums over the Fermi surface are at 300 K, without spin–orbit coupling. The plasma frequency is Drude's, unscreened. All electrons are taken to have one mean free path λ, which isn't calculated. Correlations that make electrons heavier are left out."], "values": {"plasma_frequency_eV": 5.17, "rms_fermi_velocity_1e5_m_per_s": 5.69, "resistivity_times_mean_free_path_1e-16_ohm_m2": 10.8, "lowest_plasma_frequency_eV": 4.74, "highest_plasma_frequency_eV": 5.43, "resistivity_times_mean_free_path_along_best_axis_1e-16_ohm_m2": 9.71, "resistivity_times_mean_free_path_along_worst_axis_1e-16_ohm_m2": 12.4}, "structure": {"cell": {"a": 3.937, "b": 4.087, "c": 12.079}, "sites": [["La", "2a", 0, 0, 0], ["Mg", "2b", 0, 0.5, 0.2343], ["Ni", "2a", 0, 0, 0.5879], ["Zn", "2a", 0, 0, 0.382], ["Zn", "2b", 0, 0.5, 0.7277]], "relaxed_in": "r²SCAN", "starting_structure": "a calculated one from the Alexandria database"}, "ground_state": {"method": "r²SCAN", "program": "dft", "energy_above_hull_meV_per_atom": 67, "magnetic_order": "none"}, "notes_on_the_results": {"notes": ["The plasma frequency is 5.43 eV along b, 5.32 along a and 4.74 along c, with a root mean square of 5.17. On their own k-mesh, these sums have 0.61 states per eV and atom at the Fermi level.", "The resistivity times λ is 9.71 × 10⁻¹⁶ Ω m² along b, 10.6 along a and 12.4 along c, with a harmonic mean of 10.8."]}, "run_times": {"this_property": ["r²SCAN single point with band energies, 4 runs (5 atoms, 480 k-points): from 18 s (bands at 143 k-points) to 30 s (bands at 320 k-points) on 4 vCPUs (AMD EPYC), summing to 94 s.", "r²SCAN single point with band energies (5 atoms, 480 k-points, bands at 941 k-points): 13 s on 16 vCPUs (AMD EPYC).", "BoltzTraP2, band interpolation and Boltzmann transport, 3 runs (5 atoms, 5 bands): from 6 s (143 irreducible k-points) to 11 s (941 irreducible k-points) on 4 vCPUs (AMD EPYC), summing to 24 s.", "Together these used 11 vCPU-minutes."]}}